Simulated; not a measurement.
{"formula": "V7Ga3", "space_group": "C2/m", "property": "electric field gradients and quadrupole couplings", "method": {"name": "r²SCAN", "program": "dft", "known_error": "In our tests on 74 crystals, none a known magnet or with a U, 83 quadrupole couplings lay typically 10% from the measured ones, but small ones can be far off, and in four salts with nearly degenerate d orbitals Fe's Mössbauer splittings were mostly 1.6 to 3 times too large."}, "notes": ["The gradients are for atoms at rest. Vzz is the tensor's principal value of largest size. A coupling is the size of eQVzz/h, for the isotope's tabulated quadrupole moment Q (Stone, IAEA, INDC(NDS)-0833, 2021). A site's number counts its element's sites in the structure's order.", "The gradients are those of the magnetic state, whose order, uneven filling of the orbitals or slight distortion can give a site a gradient or an asymmetry that the structure's symmetry forbids. Where it makes a site's atoms differ, the largest is given. An NQR line leaves out the hyperfine field of that order, which would split it.", "The remaining notes are on the crystal's structure and ground state.", "r²SCAN can give a metal moments that are too large, or that the real one lacks, and can choose the wrong order.", "r²SCAN's large moments on V made several metals' volumes over 5% too large in our tests."], "values": {"sites": {"V1": {"Vzz_1e21_V_per_m2": -3.0, "asymmetry": 0.25, "isotope": "51V", "quadrupole_coupling_size_MHz": 3.78, "highest_NQR_line_MHz": 0.804}, "V2": {"Vzz_1e21_V_per_m2": 2.85, "asymmetry": 0.01, "isotope": "51V", "quadrupole_coupling_size_MHz": 3.59, "highest_NQR_line_MHz": 0.769}, "V3": {"Vzz_1e21_V_per_m2": -1.87, "asymmetry": 0.21, "isotope": "51V", "quadrupole_coupling_size_MHz": 2.35, "highest_NQR_line_MHz": 0.502}, "V4": {"Vzz_1e21_V_per_m2": -2.48, "asymmetry": 0.69, "isotope": "51V", "quadrupole_coupling_size_MHz": 3.12, "highest_NQR_line_MHz": 0.634}, "Ga1": {"Vzz_1e21_V_per_m2": 3.23, "asymmetry": 0.23, "Vzz_axis": "at 61° to its shortest bond (to V)", "isotope": "69Ga", "quadrupole_coupling_size_MHz": 13.4, "highest_NQR_line_MHz": 6.74}, "Ga2": {"Vzz_1e21_V_per_m2": 1.91, "asymmetry": 0.3, "Vzz_axis": "towards a neighbouring V", "isotope": "69Ga", "quadrupole_coupling_size_MHz": 7.89, "highest_NQR_line_MHz": 4.01}}}, "structure": {"cell": {"a": 13.172, "b": 4.225, "c": 5.285, "beta": 107.92}, "sites": [["V", "2a", 0, 0, 0], ["V", "4i", 0.1991, 0, 0.781], ["V", "4i", 0.3978, 0, 0.1086], ["V", "4i", 0.4005, 0, 0.6134], ["Ga", "2c", 0, 0, 0.5], ["Ga", "4i", 0.1999, 0, 0.2686]], "relaxed_in": "r²SCAN", "starting_structure": "a calculated one from the Alexandria database"}, "ground_state": {"method": "r²SCAN", "program": "dft", "energy_above_hull_meV_per_atom": 21, "magnetic_order": "antiferromagnetic"}, "notes_on_the_results": {"notes": ["By Löwdin's projections, Ga1's p orbital along the axis of Vzz holds 0.85 electrons, and the two across it 1.00 each on average; Ga2's p orbital along the axis of Vzz holds 0.90 electrons, and the two across it 0.95 each on average. These counts move charge from anions to cations, so they compare only between sites with like neighbours, and to about 0.03 electron. In our tests an imbalance of under 0.2 electron followed the gradient poorly.", "At V1, V2, V3 and V4, a coarser mesh of k-points may change the gradient by up to a quarter, or by 0.04 × 10²¹ V/m² where it is small."]}, "run_times": {"this_property": ["r²SCAN single point with electric field gradients, 2 runs (20 atoms, spin-polarised): 83 s (400 k-points) and 2.0 min (735 k-points) on 16 vCPUs (AMD EPYC).", "r²SCAN single point (20 atoms, 400 k-points, spin-polarised): 95 s on 16 vCPUs (AMD EPYC).", "Together these used 80 vCPU-minutes."]}}